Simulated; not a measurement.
{"formula": "Pd8Sn2Bi", "space_group": "C2/m", "property": "orbital make-up of the electronic states", "method": {"name": "r²SCAN, with Löwdin's projections of the states", "program": "our DFT code", "known_error": "In our tests on 61 crystals, our DFT code and VASP agreed within 0.05 eV on a centre and 1 point on a share nine times in ten, but another choice of orbitals often changes a share by 10 to 60% of itself, and typically moves a centre by 0.1 eV, or by 0.3 for an early metal's d and 0.7 for a metal's p."}, "notes": ["Our DFT code projects the states on free atoms' orbitals, made orthogonal by Löwdin's method, and our own script averages over energy, so counts and shares are approximate.", "A shell's centre is the mean energy of the middle 80% of its filled states, over all its element's atoms, and its marks are the means around their 10% and 90% points. Its count includes its share of the bonds, so a formally empty shell has one too.", "Energies are from the Fermi level, and states are counted down to −12 eV, or −17 for Sn 5s, Sn 5p, Bi 6s and Bi 6p. A shell may have gaps between its marks, so its centre is a mean and needn't be a level. Weight in a distant band can pull a mark far out, and the centre too.", "Densities of states are of both spins, and are converged to about 5%, except beside narrow peaks and in dips. Those at the Fermi level are averaged over about 0.1 eV, so beside a steep edge they take in its tail.", "The rest of the states lies in shells that aren't named, such as most elements' outer s, or in no orbital, as between the atoms. Most metals' empty p shells aren't projected on, so their neighbours' counts and shares take in part of that weight.", "These states are calculated without spin–orbit coupling, which would split Bi 6p and Sn 5p."], "values": {"filled_shells": {"Pd 4d": {"electrons_per_atom": 9.4, "centre_eV": -2.81, "lower_mark_eV": -4.7, "upper_mark_eV": -1.2}, "Sn 5s": {"electrons_per_atom": 1.3, "centre_eV": -8.16, "lower_mark_eV": -9.7, "upper_mark_eV": -2.1}, "Sn 5p": {"electrons_per_atom": 2.5, "centre_eV": -3.99, "lower_mark_eV": -5.9, "upper_mark_eV": -0.8}, "Bi 6s": {"electrons_per_atom": 1.7, "centre_eV": -11.39, "lower_mark_eV": -12.2, "upper_mark_eV": -3.8}, "Bi 6p": {"electrons_per_atom": 3.1, "centre_eV": -4.05, "lower_mark_eV": -5.7, "upper_mark_eV": -0.7}}, "states_at_the_fermi_level_per_eV_per_atom": 0.41, "mean_states_per_eV_per_atom_in_ranges_from_the_fermi_level": {"−1.5 to 0 eV": 0.89, "−0.3 to 0 eV": 0.47, "0 to 0.3 eV": 0.37, "0 to 1.5 eV": 0.33}, "shares_at_the_fermi_level_percent": {"Pd 4d": 52, "Sn 5p": 16, "Bi 6p": 11, "Sn 5s": 5, "Bi 6s": 2, "the rest": 14}, "states_at_the_fermi_level_per_eV_per_atom_of_its_element": {"Pd 4d": 0.29, "Sn 5s": 0.12, "Sn 5p": 0.36, "Bi 6s": 0.08, "Bi 6p": 0.51}}, "structure": {"cell": {"a": 14.806, "b": 4.097, "c": 6.474, "beta": 107.85}, "sites": [["Pd", "4i", 0.0925, 0, 0.4666], ["Pd", "4i", 0.1751, 0, 0.9288], ["Pd", "4i", 0.3352, 0, 0.7608], ["Pd", "4i", 0.4669, 0, 0.2676], ["Sn", "4i", 0.296, 0, 0.3298], ["Bi", "2a", 0, 0, 0]], "relaxed_in": "r²SCAN", "starting_structure": "a calculated one from the Alexandria database"}, "ground_state": {"method": "r²SCAN", "program": "our DFT code", "energy_above_hull_meV_per_atom": 50, "magnetic_order": "none"}, "notes_on_the_results": {"notes": ["Within 1.5 eV of the Fermi level the density of states, per eV and atom and averaged over about 0.1 eV, is highest (1.66) at −1.35 eV. Within 1.5 eV of the Fermi level it is lowest (0.28) at +1.25 eV."]}, "run_times": {"this_property": ["Our DFT code, r²SCAN single point with density of states (11 atoms, 486 k-points, 3,179-point k-mesh for the density of states): 1.7 min on 16 vCPUs (Intel Xeon)."]}}